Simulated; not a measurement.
{"formula": "SrF2", "space_group": "Fm-3m", "property": "a first look at the mean thermal expansion and, from orthorhombic up, each axis's", "method": {"name": "quasi-harmonic phonons in a learned potential, starting from the crystal as relaxed in r²SCAN", "program": "the learned potential PET-OMAD", "settings": {"potential": "PET-OMAD"}, "run_in": "PET-OMAD", "by_quantity": ["bulk modulus: PET-OMAD, Reuss's bound at 300 K, on a structure that the potential relaxed and DFT didn't", "Grüneisen parameter, linear thermal expansion: PET-OMAD, quasi-harmonic to first order, on a structure that the potential relaxed and DFT didn't, at 300 K", "heat capacity: PET-OMAD, quasi-harmonic to first order, at constant pressure, on a structure that the potential relaxed and DFT didn't, at 300 K"], "in_general": "The potential, not DFT, relaxes the crystal, whose phonons are calculated with it pulled and pushed. Grüneisen's relation gives the expansion, at the volume of 0 K. A potential's phonons can change erratically with strain. Which axis expands most is often wrong. The potential gives the forces and stresses. Our own scripts relax the crystal and take its compliance and force constants by finite differences, phonopy interpolates those, and the scripts sum over the modes.", "caveats": ["This first-order formula was chosen here over the full quasi-harmonic one because it matched measured expansions better, and this crystal may have been among those compared."]}, "structure": {"cell": {"a": 5.791}, "sites": [["Sr", "4a", 0, 0, 0], ["F", "8c", 0.25, 0.25, 0.25]], "relaxed_in": "r²SCAN", "starting_structure": "a measured one from the Crystallography Open Database"}, "values": {"mean_linear_thermal_expansion_at_300_K_by_a_learned_potential_in_10⁻⁶/K": 20.4, "mean_linear_thermal_expansion_from_300_to_1000_K_by_a_learned_potential_in_10⁻⁶/K": null, "mean_Grüneisen_parameter_at_300_K_by_a_learned_potential": 1.78, "thermal_pressure_coefficient_at_300_K_by_a_learned_potential_in_MPa/K": 4.18, "Reuss_bulk_modulus_at_300_K_by_a_learned_potential_in_GPa": "64.3 (and 71.6 at 0 K without vibrations)", "heat_capacity_at_constant_pressure_at_300_K_by_a_learned_potential_in_J/(K·mol_of_atoms)": 23.5, "thermal_expansion_along_a_at_300_K_by_a_learned_potential_in_10⁻⁶/K": 20.4, "thermal_expansion_along_b_at_300_K_by_a_learned_potential_in_10⁻⁶/K": 20.4, "thermal_expansion_along_c_at_300_K_by_a_learned_potential_in_10⁻⁶/K": 20.4}, "notes_on_the_results": {"notes": ["Thermal expansion, quasi-harmonic to first order, in the learned potential PET-OMAD, which learned PBEsol. The potential itself relaxed the crystal, to 15.90 Å³ per atom, and every value here is for that structure, which DFT didn't relax. The phonons are on a dense mesh, with the crystal pulled and pushed a little. It leaves out electrons, spins, defects, melting and other changes of phase, and any anharmonicity beyond the modes' shift with strain.", "At 300 K the mean linear coefficient is 20.4 × 10⁻⁶/K. The mean coefficient is 11.1 at 100 K, 18.3 at 200 K, 21.3 at 400 K, 21.7 at 500 K and 22.0 at 700 K. By 1000 K its mean length has changed by over 1.7%, beyond which this first-order theory isn't trusted. At face value, and if the crystal stays solid, it gives an average of 21.8 from 300 to 1000 K, which isn't counted as a result. The modes and the stiffness are kept as at 0 K, so a real crystal's coefficient usually rises further when hot.", "At 300 K the coefficient is the mean Grüneisen parameter, 1.78, times the heat capacity, 2.36 J/(K cm³), over three times the bulk modulus, 68.2 GPa by Reuss's bound, all at the volume that zero-point motion gives at 0 K. The first two multiply to the thermal pressure coefficient, by which the pressure rises at fixed volume: 4.18 MPa/K.", "The lowest third of the modes, at 122 cm⁻¹ on average and with 78% of their kinetic energy on Sr, have a Grüneisen parameter of 1.41, and add 5.7 × 10⁻⁶/K to the mean coefficient. For the middle third (210 cm⁻¹, 82% on F) those are 2.33 and 9.0, and for the highest (291 cm⁻¹, 96% on F) 1.60 and 5.7.", "Zero-point motion changes the static crystal's volume by +1.01%, and warming to 300 K by a further +1.18%. That takes the bulk modulus from the static crystal's 71.6 GPa to 64.3. The heat capacity at 300 K is 22.8 J/(K·mol of atoms) at constant volume, and 23.5 at constant pressure."]}, "run_times": {"this_calculation": ["The learned potential PET-OMAD, relaxation (3 atoms): 8 s on 4 vCPUs (AMD EPYC).", "The learned potential PET-OMAD, relaxation, and quasi-harmonic phonons in supercells (3-atom unit cell): 29 s on 4 vCPUs (AMD EPYC).", "Together these used 2.5 vCPU-minutes."]}}